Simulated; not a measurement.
{"formula": "Mg2HgZnSe4", "space_group": "I-42m", "property": "orbital make-up of the electronic states", "method": {"name": "r²SCAN+rVV10, with Löwdin's projections of the states", "program": "our DFT code", "known_error": "In our tests on 61 crystals, our DFT code and VASP agreed within 0.05 eV on a centre and 1 point on a share nine times in ten, but another choice of orbitals often changes a share by 10 to 60% of itself, and typically moves a centre by 0.1 eV, or by 0.3 for an early metal's d and 0.7 for a metal's p."}, "notes": ["Our DFT code projects the states on free atoms' orbitals, made orthogonal by Löwdin's method, and our own script averages over energy, so counts and shares are approximate.", "A shell's centre is the mean energy of the middle 80% of its filled states, over all its element's atoms, and its marks are the means around their 10% and 90% points. Its count includes its share of the bonds, so a formally empty shell has one too.", "In our tests against measurement (in arXiv:1505.05245 and arXiv:2007.11150), r²SCAN put the d states of Zn and Cd 1.6 to 3.2 eV too high.", "Energies are from the valence-band top, and states are counted down to −17 eV. A shell may have gaps between its marks, so its centre is a mean and needn't be a level. Weight in a distant band can pull a mark far out, and the centre too.", "The shares of the highest filled and the lowest empty state are means over any states that are degenerate with them. Those within 0.3 eV can differ, since a flatter band nearby can outweigh that state.", "These states are calculated without spin–orbit coupling, which would split Hg 5d and Se 4p.", "The remaining notes are on the crystal's structure and ground state.", "The gap in r²SCAN+rVV10 is typically 20 to 30% too narrow, by our tests.", "With spin–orbit coupling a gap in r²SCAN+rVV10 is usually too narrow, so it needn't be nearer the real one than the gap without."], "caution": "Some of these results are doubtful; see the notes after them.", "values": {"filled_shells": {"Hg 5d": {"electrons_per_atom": 10.0, "centre_eV": -6.04, "lower_mark_eV": -6.3, "upper_mark_eV": -4.9}, "Zn 3d": {"electrons_per_atom": 10.0, "centre_eV": -6.02, "lower_mark_eV": -6.3, "upper_mark_eV": -5.6}, "Se 4p": {"electrons_per_atom": 5.2, "centre_eV": -1.89, "lower_mark_eV": -4.4, "upper_mark_eV": -0.5}}, "shares_within_0.3_eV_of_the_valence_band_top_percent": {"Se 4p": 91, "Hg 5d": 4, "Zn 3d": 2, "the rest": 3}, "shares_within_0.3_eV_of_the_conduction_band_bottom_percent": {"Se 4p": 20, "the rest": 80}, "shares_of_the_highest_filled_state_percent": {"Se 4p": 92, "Hg 5d": 4, "Zn 3d": 2, "the rest": 2}, "shares_of_the_lowest_empty_state_percent": {"Se 4p": 13, "the rest": 87}}, "structure": {"cell": {"a": 5.935, "c": 11.688}, "sites": [["Mg", "4d", 0, 0.5, 0.25], ["Hg", "2a", 0, 0, 0], ["Zn", "2b", 0, 0, 0.5], ["Se", "8i", 0.2338, 0.2338, 0.3746]], "relaxed_in": "r²SCAN+rVV10", "starting_structure": "a calculated one from the Alexandria database"}, "ground_state": {"method": "r²SCAN+rVV10", "program": "our DFT code", "energy_above_hull_meV_per_atom": 29, "magnetic_order": "none"}, "notes_on_the_results": {"notes": ["The rest of the states lies in shells that aren't named, such as most elements' outer s, or in no orbital, as between the atoms. At the conduction-band bottom it is so large that the named shells are a poor description. Most metals' empty p shells aren't projected on, so their neighbours' counts and shares take in part of that weight."]}, "run_times": {"this_property": ["Our DFT code, r²SCAN+rVV10 single point with density of states (8 atoms, 5×5×5 k-mesh, 11×11×11 k-mesh for the density of states): 13 s on 16 vCPUs (AMD EPYC)."]}}